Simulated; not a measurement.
{"formula": "Cr2MnFeN", "space_group": "P4/mmm", "property": "relaxed structure and formation energy", "method": {"name": "r²SCAN", "program": "dft", "known_error": "On magnetic metals in our tests, it missed measured formation enthalpies by 0.08 eV per atom and volumes by 2% on average. Its competing phases and elements may have used any of our builds. Put on one zero, their energies agreed within 0.13 meV per atom in nine of ten, but about one magnetic run in fifty ended in another state."}, "notes": ["A learned potential took the relaxation's first steps, and DFT finished it. No distortion of lower symmetry was looked for, except any that an order of spins or orbitals brings, so the crystal may be unstable against one.", "The hull is built from a list of measured and predicted phases of these elements, in the same method. Most of those were relaxed by a learned potential and then loosely by DFT, which in a few left the potential's cell as it was.", "In our tests the cohesive energies of 22 transition metals missed by 0.4 eV per atom on average, and a compound carries its elements' errors in proportion.", "The states at the Fermi level are averaged over about 0.1 eV.", "Our list of phases has no other structure of this formula, so none was compared.", "r²SCAN can give a metal moments that are too large, or that the real one lacks, and can choose the wrong order.", "r²SCAN puts the magnetic metals Cr, Fe and Co too low in energy beside many of their compounds, so this crystal's energy above the hull may be too high."], "structure": {"cell": {"a": 3.871, "c": 3.862}, "sites": [["Cr", "2e", 0, 0.5, 0.5], ["Mn", "1a", 0, 0, 0], ["Fe", "1c", 0.5, 0.5, 0], ["N", "1d", 0.5, 0.5, 0.5]], "relaxed_in": "r²SCAN", "before_relaxation": {"source": "a calculated one from the Alexandria database", "space_group": "P4/mmm", "cell": {"a": 3.825, "c": 3.708}, "sites": [["Cr", "2e", 0, 0.5, 0.5], ["Mn", "1a", 0, 0, 0], ["Fe", "1c", 0.5, 0.5, 0], ["N", "1d", 0.5, 0.5, 0.5]]}}, "values": {"formation_energy_eV_per_atom": -0.182, "energy_above_hull_meV_per_atom": 163, "cohesive_energy_eV_per_atom": 4.11, "band_gap_eV": 0.0, "states_at_fermi_level_per_eV_per_atom": 0.48, "unenhanced_sommerfeld_coefficient_mJ_per_K2_per_mol_of_atoms": 1.12, "density_g_per_cm3": 6.56, "volume_Å3_per_atom": 11.58, "magnetic_order": "ferrimagnetic", "kind_of_order_is_decided_in_this_method": true, "net_moment_μB_per_formula_unit": 0.84, "dimensions_of_bonding": 3, "is_polar": false, "nearest_neighbours_Å": {"Fe–N": 1.93, "Cr–N": 1.94, "Cr–Mn": 2.73}, "neighbours": {"Cr": "2 N at 1.94 Å (180° apart), 4 Mn at 2.73 Å, 4 Fe at 2.73 Å and 4 Cr at 2.74 Å", "Mn": "8 Cr at 2.73 Å and 4 Fe at 2.74 Å [cuboctahedron]", "Fe": "2 N at 1.93 Å (180° apart), 8 Cr at 2.73 Å and 4 Mn at 2.74 Å", "N": "2 Fe at 1.93 Å and 4 Cr at 1.94 Å [NFe₂Cr₄ octahedron]"}, "shortest_distances_of_other_pairs_Å": {"Mn–Mn": 3.86, "Fe–Fe": 3.86}, "lowest_mixture_of_other_formulas": [{"formula": "CrN", "space_group": "Fm-3m", "share_of_atoms": 0.4, "formation_energy_eV_per_atom": -0.862, "structure_is_from": "the Materials Project"}, {"formula": "Cr", "share_of_atoms": 0.2}, {"formula": "Fe", "share_of_atoms": 0.2}, {"formula": "Mn", "share_of_atoms": 0.2}], "energy_above_that_mixture_meV_per_atom": 163}, "notes_on_the_results": {"notes": ["The formation energy is relative to antiferromagnetic bcc Cr, antiferromagnetic δ-Mn (lower in r²SCAN than its usual form), ferromagnetic bcc Fe and N₂ molecules."]}, "run_times": {"relaxation_and_ground_state": ["The learned potential PET-OMat, first guess at the structure, which DFT may not use (5 atoms): 10 s on 4 vCPUs (AMD EPYC).", "r²SCAN single point, 2 runs (5 atoms, spin-polarised): 63 s (180 k-points) and 2.8 min (686 k-points, light settings) on 4 vCPUs (AMD EPYC).", "r²SCAN relaxation (5 atoms, 686 k-points, spin-polarised, 6 steps): 19 s on 4 vCPUs (AMD EPYC).", "r²SCAN relaxation, 3 runs (spin-polarised): from 12 s (5 atoms, 1,458 k-points, 5 steps) to 18 s (10 atoms, 384 k-points, 7 steps) on 16 vCPUs (AMD EPYC), summing to 46 s.", "r²SCAN single point, 20 runs (spin-polarised): from 8 s (5 atoms, 768 k-points, light settings) to 23 s (10 atoms, 350 k-points, light settings) on 4 vCPUs (AMD EPYC), summing to 4.4 min.", "r²SCAN single point, 3 runs (10 atoms, spin-polarised): from 8 s (7×7×7 k-mesh, light settings) to 17 s (810 k-points) on 16 vCPUs (AMD EPYC), summing to 37 s.", "r²SCAN single point with band energies (5 atoms, 1,458 k-points, bands at 333 k-points, spin-polarised): 13 s on 16 vCPUs (Intel Xeon).", "Together these used 61 vCPU-minutes."]}}